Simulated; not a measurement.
{"formula": "KBrO3", "space_group": "R3m", "property": "electric field gradients and quadrupole couplings", "method": {"name": "r²SCAN", "program": "dft", "known_error": "In our tests on 74 crystals, 83 quadrupole couplings of various elements lay typically 10% from the measured ones, and within 25% four times in five, though small ones can be far off."}, "notes": ["The gradients are for atoms at rest. Vzz is the tensor's principal value of largest size. A coupling is the size of eQVzz/h, for the isotope's tabulated quadrupole moment Q (Stone, IAEA, INDC(NDS)-0833, 2021).", "The remaining notes are on the crystal's structure and ground state.", "The gap in r²SCAN is typically 20 to 30% too narrow, by our tests."], "structure": {"cell": {"a": 5.955, "c": 8.268}, "sites": [["K", "3a", 0, 0, 0], ["Br", "3a", 0, 0, 0.4918], ["O", "9b", 0.1468, 0.8532, 0.4081]], "relaxed_in": "r²SCAN", "starting_structure": "a measured one from the Crystallography Open Database"}, "values": {"sites": {"K": {"Vzz_1e21_V_per_m2": 0.61, "asymmetry": 0.0, "isotope": "39K", "quadrupole_coupling_size_MHz": 0.885, "highest_NQR_line_MHz": 0.442}, "Br": {"Vzz_1e21_V_per_m2": -46.6, "asymmetry": 0.0, "Vzz_axis": "along c", "isotope": "79Br", "quadrupole_coupling_size_MHz": 348, "highest_NQR_line_MHz": 174}, "O": {"Vzz_1e21_V_per_m2": 19.1, "asymmetry": 0.07, "isotope": "17O", "quadrupole_coupling_size_MHz": 11.8, "highest_NQR_line_MHz": 3.54}}}, "ground_state": {"method": "r²SCAN", "program": "dft", "energy_above_hull_meV_per_atom": 145, "magnetic_order": "none"}, "notes_on_the_results": {"notes": ["By Löwdin's projections, Br's p orbital along the axis of Vzz holds 1.35 electrons, and the two across it 0.95 each on average. These counts move charge from anions to cations, so they compare only between sites with like neighbours, and to about 0.03 electron. In our tests such counts followed large changes of a gradient, but not always those of about 10%."]}, "run_times": {"this_property": ["r²SCAN single point with electric field gradients (5 atoms, 500 k-points): 5 s on 4 vCPUs (AMD EPYC).", "r²SCAN single point (5 atoms, 500 k-points): 7 s on 4 vCPUs (AMD EPYC).", "Together these used 48 vCPU-seconds."]}}